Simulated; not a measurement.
{"formula": "C4H3BrClN3", "space_group": "P2_1/c", "property": "Bader charges", "method": {"name": "r²SCAN+rVV10, with Bader's analysis of the density", "program": "our DFT code", "known_error": "In our tests on over 100 crystals, our DFT code's and VASP's mean charges of an element differed by 0.01 e in the median, and by about 0.3 e at most, in perchlorates, where our DFT code's match a calculation with all the electrons."}, "notes": ["Sites are numbered by element in the order of the structure's list, and are given only where an element's atoms differ by 0.05 e or more.", "A Bader charge is not an oxidation state: in a salt it's usually smaller, and in an alloy it also counts how the atoms share the space.", "Our own script averages the atoms' charges, and gives any maximum of the density on a bond between two like atoms of a non-metal or metalloid to those atoms.", "The remaining notes are on the crystal's structure and ground state.", "In a crystal of molecules, the gap in r²SCAN+rVV10 was typically 35 to 45% narrower than by G₀W₀ in our tests."], "structure": {"cell": {"a": 6.004, "b": 7.768, "c": 13.279, "beta": 90.47}, "sites": [["C", "4e", 0.0143, 0.2409, 0.1795], ["C", "4e", 0.0143, 0.7437, 0.9225], ["C", "4e", 0.2075, 0.6588, 0.9596], ["C", "4e", 0.3082, 0.6221, 0.7962], ["H", "4e", 0.1619, 0.1802, 0.2106], ["H", "4e", 0.1672, 0.6964, 0.1119], ["H", "4e", 0.392, 0.5666, 0.0754], ["N", "4e", 0.136, 0.6992, 0.7539], ["N", "4e", 0.2526, 0.6352, 0.0565], ["N", "4e", 0.3536, 0.5953, 0.8918], ["Br", "4e", 0.2037, 0.1778, 0.9875], ["Cl", "4e", 0.4904, 0.0433, 0.7863]], "relaxed_in": "r²SCAN+rVV10", "starting_structure": "a measured one from the Crystallography Open Database"}, "values": {"mean_charges_e": {"C": 0.77, "H": 0.37, "N": -1.3, "Br": -0.03, "Cl": -0.24}, "charges_of_unlike_sites_e": {"C1": 0.58, "C2": -0.07, "C3": 1.18, "C4": 1.39, "H1": 0.1, "H2": 0.5, "H3": 0.5, "N1": -1.28, "N2": -1.34, "N3": -1.29}, "mean_basin_volumes_Å3": {"C": 8.1, "H": 3.8, "N": 15.8, "Br": 34.4, "Cl": 29.3}}, "ground_state": {"method": "r²SCAN+rVV10", "program": "our DFT code", "energy_above_hull_meV_per_atom": 211, "magnetic_order": "none"}, "notes_on_the_results": {"notes": ["The remaining notes are on the crystal's structure and ground state.", "Its volume ends 6% smaller than in the measured structure from which it began. The calculation leaves out thermal and zero-point expansion."]}, "run_times": {"this_property": ["Our DFT code, r²SCAN+rVV10 single point with Bader charges (48 atoms, 72 k-points): 26 s on 16 vCPUs (AMD EPYC)."]}}